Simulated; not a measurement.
{"material": "an amorphous solid of 49.0% Na₂O, 1.0% La₂O₃, 50.0% B₂O₃ by moles", "nominal_atomic_percent": {"B": 24.88, "La": 0.5, "Na": 24.38, "O": 50.25}, "how_its_cells_were_made": "The learned potential PET-MAD-S 1.6 cooled 6 melts of about 100 atoms (starting temperature 1600 to 2500 K) at 44 to 70 K/ps, with its pressure corrected to DFT's, to 45% of their starting temperature, and then to 300 K in a few ps. VASP, in r²SCAN+rVV10 without spin, then relaxed each glass's atoms and volume at 0 K. Springs kept the hot anions from pairing. So fast a quench leaves more disorder than a real glass has, and the composition may really crystallise or unmix.", "caution": "Some of these results are doubtful; see the notes after them.", "cell": "Number 2 of 6. One cell's values scatter about the glass's.", "atoms_in_the_cell": {"B": 25, "La": 1, "Na": 24, "O": 51}, "structure": {"method": "A learned potential's quench, last relaxed in r²SCAN+rVV10 by our DFT code.", "cubic_cell_side_angstrom": 10.886, "positions_angstrom": {"B": [[8.15, 9.82, 7.23], [4.36, 5.31, 2.14], [9.32, 3.04, 0.28], [6.95, 10.1, 5.06], [5.88, 3.89, 0.9], [7.02, 1.78, 0.09], [0.17, 8.75, 1.67], [6.67, 9.3, 9.15], [0.15, 4.5, 9.95], [6.6, 3.25, 8.19], [3.67, 9.16, 5.49], [1.34, 0.56, 9.69], [0.09, 7.09, 2.54], [6.77, 5.45, 2.58], [5.01, 8.92, 0.01], [4.57, 3.89, 5.34], [2.61, 2.46, 8.12], [8.19, 0.26, 2.44], [7.08, 10.14, 0.41], [10.55, 7.27, 6.17], [10.11, 2.96, 5.21], [10.04, 0.8, 4.17], [10.53, 9.06, 7.72], [3.04, 1.59, 2.23], [4.27, 6.61, 7.45]], "La": [[1.34, 3.87, 2.33]], "Na": [[1.33, 10.57, 6.54], [6.95, 7.03, 5.3], [9.81, 9.89, 10.16], [10.29, 2.49, 8.23], [1.16, 4.33, 6.53], [10.74, 0.95, 1.31], [9.73, 5.38, 4.7], [1.21, 6.74, 8.28], [5.18, 0.18, 7.31], [8.2, 3.09, 3.01], [2.8, 6.37, 4.89], [3.26, 7.8, 2.33], [7.36, 1.91, 5.82], [3.05, 4.91, 10.01], [2.01, 1.96, 5.0], [5.28, 1.71, 3.6], [7.7, 8.15, 2.28], [9.55, 9.17, 4.6], [5.32, 10.0, 3.04], [2.51, 10.25, 0.96], [9.4, 5.48, 1.26], [8.96, 5.16, 7.74], [4.16, 1.45, 10.67], [3.01, 8.88, 8.97]], "O": [[3.13, 5.59, 2.53], [8.1, 10.34, 5.98], [0.37, 9.76, 0.91], [3.43, 9.69, 6.61], [7.16, 9.08, 4.21], [6.94, 9.43, 7.8], [3.77, 8.62, 4.36], [9.43, 0.07, 3.12], [1.04, 8.12, 2.62], [0.31, 3.43, 4.54], [1.8, 1.99, 7.26], [9.59, 3.51, 6.32], [8.15, 10.25, 1.36], [3.41, 4.22, 5.71], [10.83, 8.69, 6.41], [5.73, 3.52, 4.97], [6.39, 2.03, 7.91], [6.9, 4.44, 8.42], [0.87, 4.86, 0.15], [6.95, 4.42, 1.6], [9.22, 6.97, 6.14], [3.46, 6.56, 8.42], [7.26, 1.14, 2.72], [3.96, 0.61, 2.06], [5.92, 0.07, 5.17], [6.03, 2.78, 0.15], [1.97, 1.74, 1.34], [5.36, 9.09, 9.5], [0.06, 5.86, 2.95], [2.53, 0.13, 9.61], [9.87, 3.1, 1.5], [9.34, 1.93, 4.59], [9.99, 7.77, 1.75], [0.29, 0.39, 4.7], [9.31, 9.74, 7.94], [6.0, 9.26, 0.93], [4.98, 6.73, 6.43], [6.5, 0.54, 10.88], [3.39, 2.92, 8.98], [0.72, 6.46, 6.01], [7.84, 5.9, 3.2], [9.71, 3.87, 10.12], [4.62, 4.44, 1.05], [7.62, 9.47, 10.09], [0.5, 8.87, 8.71], [0.17, 1.01, 9.75], [3.8, 8.51, 0.32], [3.15, 2.54, 3.23], [0.46, 4.68, 8.66], [8.34, 2.08, 10.86], [5.47, 5.92, 2.74]]}}, "density": {"method": "The volume that VASP's r²SCAN+rVV10 gave after the learned potential's quench.", "known_error": "It was 4% from the measured density (root mean square) in 45 oxide glasses and dense films.", "g_per_cm3": 2.29}, "thermal_conductivity": {"method": "Calculated by the harmonic theory of Allen and Feldman, in r²SCAN+rVV10 without spin, by our plane-wave PAW DFT code. That relaxed the cell's atoms again at its volume, to 0.003 eV/Å, and found its force constants by perturbation theory, at 500 eV and Γ. They were interpolated to 4×4×4 wavevectors, with the long-ranged forces of the Born charges. A mode's diffusivity sums its couplings to the others by the heat flux, and we gave that sum's delta function a Gaussian's standard deviation of 0.99 meV, which is four spacings of the lower half of the modes. The modes have Bose–Einstein statistics, and the structure is frozen at every temperature. Anharmonicity, the long free paths of sound waves, any electrons' heat and a film's interfaces are left out.", "known_error": "It usually reads low, and it failed its check on films. For about 55 bulk oxide glasses at room temperature, it gave a median 0.8 of the measured value, and 0.65 to 1.1 for eight in ten. About a quarter of those were measured as diffusivities, which we multiplied by our own heat capacities. For 19 oxide and nitride films the median was 0.8 too, but that range was 0.5 to 1.6, and it predicted the changes between one laboratory's films no better than assuming none. In–Zn and In–Ga–Zn oxides read 0.45 to 0.75, and no oxide of Hf or Zr could be checked. Other temperatures are nearly unchecked, and the cold values can be much lower still, as Si₃N₄'s was at 100 K.", "at_300_k_w_per_m_k": 0.57, "along_x_y_and_z_at_300_k_w_per_m_k": [0.577, 0.553, 0.582], "by_temperature_w_per_m_k": {"100 K": 0.397, "150 K": 0.482, "200 K": 0.526, "250 K": 0.552, "300 K": 0.57, "400 K": 0.595, "500 K": 0.611, "600 K": 0.623}}, "dielectric_response": {"method": "Perturbation theory in r²SCAN+rVV10 by our DFT code, on a shifted 2×2×2 mesh, with the ions' part from the harmonic modes at Γ. One soft mode can dominate that part in a cell.", "known_error": "These weren't themselves checked against measurements. In 356 oxide cells both constants were a median 2% above those of a method in VASP, whose static constant erred by about 25% against measured oxides. That one was 1.6 to 1.8 times too high for five of nine films with much La or Zr, and only 0.4 to 0.6 of the four highest measured constants, those of Nb₂O₅, SrTa₂O₆, LaLuO₃ and a bismuth borate.", "electronic_dielectric_constant": 2.23, "static_dielectric_constant": 5.53, "mean_born_charges_e": {"B": 1.83, "La": 3.72, "Na": 1.05, "O": -1.46}}, "notes_on_the_results": {"caution": ["In this cell, as last relaxed in r²SCAN+rVV10 by our DFT code, boron has only two neighbours within 2 Å at 6 of 25 sites. The learned potential's fast quench often leaves such atoms, which a real glass needn't have. In r²SCAN+rVV10, cells with them typically have a harmonic mode at 1,800 to 2,100 cm⁻¹, which cells without them lack."]}, "run_times": ["r²SCAN+rVV10 relaxation, perturbation theory with a field and Allen–Feldman sums in our DFT code (101 atoms): 365 s on 16 vCPUs (AMD EPYC)."]}